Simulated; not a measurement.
{"formula": "Ni3Bi2Se2", "space_group": "R-3m", "property": "optical response and colour of a metal", "method": {"name": "r²SCAN", "program": "dft", "known_error": "In our tests on 21 metals, its reflectance near 633 nm missed the measured one by 4 percentage points in the median, but by 19 to 28 in copper, TiN and AuAl₂, and in an earlier test by 38 in VN."}, "notes": ["The spectrum is that of independent particles, without local fields or spin–orbit coupling. The free electrons' damping isn't calculated, but taken as 0.1 eV. The transitions between bands are smeared by 0.1 eV, and their lifetimes, which would smooth peaks and dips, are left out.", "A reflectance is a flat surface's at normal incidence, and the colour is that of its mirror reflection in daylight. They and ε are means over polarisations. The film is free-standing and has that mean ε, and the sunlight is AM1.5G. The sphere is far smaller than the wavelength, and a value for a range is a mean over photon energy.", "The lowest plasmon is taken as the first energy at which ε₁ rises through zero with an ε₂ under 2, or under 5 if that zero is sharp. The strongest peak of energy loss can lie far higher. Over 8 eV ε₁ often grazes zero, so the plasmon can be many eV wide, and another zero could have counted. Its energy hasn't been tested against measurement."], "caution": "The crystal's structure or ground state is in some doubt; see the notes after the results.", "values": {"unscreened_plasma_energy_of_free_electrons_eV": 4.78, "least_unscreened_plasma_energy_over_polarisations_eV": 4.71, "polarisation_of_plasmon_and_onset": "none, as they are those of the mean ε", "lowest_plasmon_eV": 18.52, "interband_onset_eV": null, "reflectance_percent": {"450 nm": 57, "550 nm": 59, "633 nm": 57, "650 nm": 57}, "permittivity_at_633_nm": {"ε1": 0.76, "ε2": 26}, "interband_ε2": {"0.5 eV": 16, "0.75 eV": 27, "1 eV": 29, "1.25 eV": 25, "1.5 eV": 24, "2 eV": 26, "3 eV": 13, "5 eV": 6.9}, "colour_CIELAB": {"L*": 81, "a*": 0, "b*": 2, "C*": 2}, "sunlight_absorbed_by_an_opaque_piece_percent": 41, "daylight_through_a_10_nm_film_percent": 19, "width_of_hyperbolic_range_eV": 0.0, "absorption_of_a_small_sphere_in_water_um2_per_um3": {"400 to 700 nm": 14, "700 to 1350 nm": 5.2}, "mean_interband_ε2_from_800_to_2500_nm": 25}, "structure": {"cell": {"a": 5.815, "c": 13.631}, "sites": [["Ni", "9d", 0.5, 0, 0.5], ["Bi", "3a", 0, 0, 0], ["Bi", "3b", 0, 0, 0.5], ["Se", "6c", 0, 0, 0.2794]], "relaxed_in": "r²SCAN", "starting_structure": "a calculated one from the Alexandria database"}, "ground_state": {"method": "r²SCAN", "program": "dft", "energy_above_hull_meV_per_atom": 80, "magnetic_order": "none"}, "notes_on_the_results": {"notes": ["The free electrons' plasma energy is 4.78 eV (4.8 across c and 4.7 along c). The mean ε₁ first rises through zero at 1.16 eV, but with an ε₂ of 27 that is too damped to count as a plasmon. The lowest zero that is sharp, or has little loss, is the plasmon at 18.52 eV.", "Up to 8 eV, the mean ε₂ of the transitions between bands has a local peak of 31 at 0.9 eV. It is already over 1 at 0.3 eV, the lowest energy that is looked at, so no onset is given. A clear window, in which it stays under 1 just above the plasmon, is looked for only where the plasmon lies under 5 eV.", "At 633 nm, by axis, ε is −2.3 + 29i across c and 6.8 + 21i along c. Depending on the polarisation, it reflects 61% across c and 50% along c, a contrast of 10 points by the unrounded values.", "The absorption of a small sphere of it in water has no strong, clear peak between 0.5 and 5 eV, but rises to 87 μm² per μm³ by 5 eV. The sphere's plasmon needs ε₁ near −3.5 and a small ε₂.", "From 6.93 eV to 7.94 eV, ε₁ is negative for one polarisation and positive for another, and that is the widest of several such stretches. But to count as hyperbolic it has to be larger in size than ε₂ in both, and no such range is 0.05 eV wide. Within that stretch it comes nearest at 7.36 eV, where ε is 0.61 + 3.9i across c and −0.96 + 5.0i along c.", "The remaining notes are on the crystal's structure and ground state.", "The crystal lies 80 meV per atom above another structure of this formula, a measured one (COD 1524228) in space group C2/m.", "Spin–orbit coupling takes the ground state's density of states at the Fermi level from 0.44 to 0.54 per eV per atom."]}, "run_times": {"this_property": ["r²SCAN single point with independent-particle optics (7 atoms, 8×8×8 k-mesh, 115 bands, k·p interpolation between the k-points): 86 s on 4 vCPUs (Intel Xeon)."]}}